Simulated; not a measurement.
{"formula": "GaBO3", "space_group": "R-3c", "property": "relaxed structure and ground state", "method": {"name": "r²SCAN+rVV10", "program": "dft", "in_general": "The crystal is relaxed with density functional theory in a plane-wave PAW code, using r²SCAN+rVV10, with spin. That is r²SCAN, a meta-GGA functional, with the nonlocal rVV10 term for dispersion forces. DFT starts from a learned potential's guess (PET-MAD or PET-OMat) where that lies near the starting structure, and from the starting structure too where the guess goes far. A few collinear magnetic orders are tried wherever a moment survives, and the relaxation keeps the starting symmetry unless such an order lowers it. All this is at 0 K, for perfectly ordered crystals, without zero-point energy, spin–orbit coupling or a Hubbard U."}, "structure": {"cell": {"a": 4.565, "c": 14.136}, "sites": [["Ga", "6b", 0, 0, 0], ["B", "6a", 0, 0, 0.25], ["O", "18e", 0.3014, 0, 0.25]], "relaxed_in": "r²SCAN+rVV10", "starting_structure": "a measured one from the Crystallography Open Database", "before_relaxation": {"space_group": "R-3c", "cell": {"a": 4.566, "c": 14.176}, "sites": [["Ga", "6b", 0, 0, 0], ["B", "6a", 0, 0, 0.25], ["O", "18e", 0.302, 0, 0.25]]}}, "values": {"volume_Å3_per_atom": 8.51, "density_g_per_cm3": 5.02, "formation_energy_eV_per_atom": -2.404, "cohesive_energy_eV_per_atom": 5.98, "band_gap_eV": 5.1, "least_direct_gap_eV": 5.1, "magnetic_order": "none"}, "measured": ["Measured at 100 K: a = 4.566 Å and c = 14.176 Å (Wang et al., Crystals, 2015; COD 1520321). The relaxed volume is 0.3% smaller. In the measured cell, the relaxed fractional coordinates put every atom within 0.01 Å of its measured place."], "notes_on_the_results": {"notes": ["Relaxed GaBO₃: space group R-3c, 10 atoms in the primitive cell, 8.51 Å³ per atom, 5.02 g/cm³", "Neighbours: Ga has 6 O at 1.99 Å [GaO₆ octahedron]. B has 3 O at 1.38 Å. O has 1 B at 1.38 Å and 2 Ga at 1.99 Å. The shortest Ga–Ga distance is 3.54 Å.", "Formation energy: −2.404 eV per atom, from α-Ga (space group Cmce), α-rhombohedral B (space group R-3m) and O₂ molecules.", "Magnetism: no moments survive from a start with parallel spins.", "Band gap (r²SCAN+rVV10): 5.10 eV, direct, at Γ."]}, "run_times": {"this_calculation": ["r²SCAN+rVV10 single point, 2 runs (10 atoms): 9 s (448 k-points) and 10 s (100 k-points, spin-polarised) on 4 vCPUs (Intel Xeon).", "r²SCAN+rVV10 relaxation (10 atoms, 100 k-points, 5 steps): 9 s on 4 vCPUs (Intel Xeon).", "r²SCAN+rVV10 single point with band energies, 2 runs (10 atoms, 100 k-points): 5 s (bands at 14 k-points) and 13 s (bands at 90 k-points) on 4 vCPUs (Intel Xeon).", "Together these used 3.1 vCPU-minutes."]}}